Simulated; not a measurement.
{"material": "amorphous HfAl₂O₅", "defect": "Lu in place of Hf", "method": "These results are calculated by density functional theory, in the hybrid HSE06 unless a key names another functional. The film is modelled by 6 periodic cells, with no surface, which were chosen from 8 for a low energy and a wide gap. First the learned potential PET-MAD-S 1.6 quenched them from the melt at about 70 K/ps, with springs to keep hot anions from pairing. r²SCAN then aged each by keeping whichever of over 100 local disturbances lowered it, and r²SCAN+rVV10 relaxed it to zero stress. Plain r²SCAN then relaxed its atoms once more. Each site is a random Hf atom of a cell. The film only relaxes about the defect, and isn't melted or annealed with it, so an impurity that was there during growth may be bonded otherwise. Our plane-wave PAW DFT code relaxed each charge at fixed volume and spin, first in r²SCAN (500 eV) from distorted starts and from the neighbouring charges' structures, and then in HSE06 (450 eV) from the best of those, at the k-point (¼, ¼, ¼), with Γ too for the band edges. Spin–orbit coupling and zero-point motion are left out. Charged cells have Kumagai and Oba's correction, and vertical levels that of Gake et al., both in our own code, with the film's dielectric constants from perturbation theory in r²SCAN, at Γ in one to three of its cells.", "known_error": "In our tests, mostly on vacancies, H and main-group guests in oxides and nitrides, a site's thermodynamic level in HSE06 moved by 0.05 eV in VASP at the same structures (root mean square), by 0.2 in a cell four times as large, and by 0.2 with 60% more starts, which moved a mean of six sites by 0.1. Most hardly moved, and a few by 1 eV or more. Those starts moved HSE06's vertical levels by 0.4 eV, and formation energies in both HSE06 and r²SCAN by 0.2, apart from two sites in Si₃N₄. Where we compared them, HSE06's gaps of such cells lay from about 1.5 eV under measured ones (SiO₂ and AlN) to about 1 over (Nb₂O₅), so whether a level near an edge is in a real film's gap isn't settled.", "check_against_measurements": "In HSE06, eleven vertical levels in amorphous oxides were 0.9 eV from measured absorption, photoemission and detrapping energies (root mean square), which misses our bar of 0.6, though an absorption also has the attraction that these leave out. The error in a change was 1.2 eV, against 2.1 for predicting none. HSE06's thermodynamic levels in two silicate glasses failed against redox potentials in melts: under 80% of pairs were in order, and changes were worse than predicting none. A melt compensates each charge and these cells don't, and the errors follow the defect's charge, by about 1 eV for each unit.", "definitions": "A level is the Fermi level at which two relaxed charges are equal in energy, whatever barrier lies between them. A vertical level keeps the atoms of its first charge, and has no attraction between electron and hole. Each method's edges are its own highest filled and lowest empty levels of the same cell with nothing added. They can be tail states, and they and the film's own traps can lie on the miscoordinated atoms that a fast quench leaves. U is the level at which a charge gains an electron less that at which it loses one. It is given only at sites where every carrier is on or beside the defect, and the spin on the Lu changes in both steps with no bond between anions made or broken, so its mean needn't be the difference of the mean levels. A carrier counts as spread if under about half of it lies in a sphere of 15 atoms' volume. So small a cell can't hold a shallow, hydrogen-like state. A state with no unpaired electron is spin-restricted. Each method has its own state of each charge, which is the lowest that it found, except that one with a spread carrier has to be 0.7 eV lower to count, and one with a carrier trapped elsewhere 0.5 eV. Charges that weren't tried can be lower, as the film itself can trap further carriers. A bond is any contact within 0.45 Å of the covalent radii's sum that no third atom bridges at over 80°. Formation energies have the Fermi level at the method's own valence edge, and exchange atoms with hcp Lu and hcp Hf. They leave out what the glass itself gained, where undoing the defect shows a gain. If the Lu held all the change, its formal valence would be the charge plus 4.", "charges_tried": ["0", "−1"], "sites": 6, "levels": [{"charges": "0/−1", "above_valence_edge_in_hse06_ev": {"mean": 0.98, "standard_deviation": 0.28, "sites": 6}, "below_conduction_edge_in_hse06_ev": {"mean": 4.75, "standard_deviation": 0.14, "sites": 6}, "above_valence_edge_by_site_in_hse06_ev": [1.46, 1.18, 0.87, 0.82, 0.81, 0.72], "above_valence_edge_where_all_carriers_are_on_or_beside_the_defect_in_hse06_ev": {"mean": 0.88, "standard_deviation": 0.17, "sites": 5}, "above_valence_edge_in_r2scan_ev": {"mean": 0.28, "standard_deviation": 0.25, "sites": 6}, "notes_on_hse06": ["At 5 of the 6 sites the spin changes on the atoms beside the Lu, and hardly on the Lu itself.", "At 1 of the 6 sites a carrier lies mainly on the film's atoms beyond the defect's first neighbours at charge 0, in a trap that the film has anyway or that the defect made."]}], "vertical_levels": [{"from_charge": "0", "to_charge": "−1", "above_valence_edge_in_hse06_ev": {"mean": 2.63, "standard_deviation": 0.26, "sites": 5}, "below_conduction_edge_in_hse06_ev": {"mean": 3.05, "standard_deviation": 0.15, "sites": 5}, "above_valence_edge_by_site_in_hse06_ev": [null, 2.86, 2.93, 2.34, 2.63, 2.41], "notes_on_hse06": ["At 1 of the 6 sites there is no value, as a carrier lay away from the defect, the orbital nearest the gap wasn't the defect's, the changed state wasn't found on it, or a calculation failed. The mean leaves such sites out."]}], "states_in_hse06": [{"charge": "0", "sites_by_where_its_carriers_lie": {"on or beside the defect": 5, "some trapped elsewhere in the film": 1}, "sites_where_it_is_the_lowest_of_the_charges_tried_somewhere_in_the_gap": 6, "sites_by_unpaired_electrons": {"1": 6}, "sites_by_element_with_most_spin": {"O": 6}, "the_guests_spin_and_bonds_are_of": "the 5 of these sites with no carrier elsewhere", "spin_on_the_added_Lu_where_the_state_has_unpaired_electrons": {"mean": 0.0, "standard_deviation": 0.0, "sites": 5}, "bonds_of_the_added_Lu": {"O": {"mean_number": 6.4, "mean_length_angstrom": 2.22}}, "formation_energy_in_r2scan_ev": {"mean": 2.34, "standard_deviation": 0.38, "sites": 6}}, {"charge": "−1", "sites_where_it_is_the_lowest_of_the_charges_tried_somewhere_in_the_gap": 6, "sites_by_unpaired_electrons": {"0": 6}, "bonds_of_the_added_Lu": {"O": {"mean_number": 6.3, "mean_length_angstrom": 2.23}}, "formation_energy_in_r2scan_ev": {"mean": 2.62, "standard_deviation": 0.23, "sites": 6}}], "film": {"cells": 6, "atoms_in_a_cell": {"Al": 28, "Hf": 14, "O": 70}, "atoms_of_all_its_cells_by_number_of_bonds_in_r2scan": {"Al": {"4": 67, "5": 84, "6": 17}, "Hf": {"5": 4, "6": 35, "7": 39, "8": 6}, "O": {"2": 12, "3": 315, "4": 93}}, "density_in_r2scan_rvv10_g_per_cm3": 5.79, "static_dielectric_constant_in_r2scan": 13.41, "electronic_dielectric_constant_in_r2scan": 3.41, "gap_in_hse06_ev": 5.73, "gap_in_r2scan_ev": 4.59, "cells_found_to_trap_one_hole_stably_with_nothing_added_in_hse06": "6 of 6", "level_of_that_hole_above_valence_edge_in_hse06_ev": {"mean": 0.83, "standard_deviation": 0.22, "sites": 6}, "cells_found_to_trap_one_electron_stably_with_nothing_added_in_hse06": "6 of 6", "level_of_that_electron_above_valence_edge_in_hse06_ev": {"mean": 5.22, "standard_deviation": 0.3, "sites": 6}}, "run_times": ["a batch of r²SCAN relaxations in our DFT code, 47 runs (112 atoms): 14 to 939 s each on 16 vCPUs (AMD EPYC).", "a batch of r²SCAN single points in our DFT code, 6 runs (112 atoms): 10 to 14 s each on 16 vCPUs (AMD EPYC).", "a batch of HSE06 relaxations in our DFT code, 25 runs (112 atoms): 74 to 2,111 s each on 16 vCPUs (AMD EPYC).", "a batch of HSE06 single points in our DFT code, 11 runs (112 atoms): 27 to 356 s each on 16 vCPUs (AMD EPYC)."]}